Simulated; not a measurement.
{"formula": "BaSc2(SeO3)4", "space_group": "P-1", "property": "spin–orbit splittings at the band edges", "method": {"name": "r²SCAN with spin–orbit coupling", "program": "dft", "known_error": "In our tests on 11 semiconductors with no atom heavier than tellurium, r²SCAN's split-off energies were typically 5% under the measured ones (in Carrier and Wei, arXiv:cond-mat/0403409), while its gaps are usually too narrow, and its spin splittings have had only one test against measurement (Sakano et al., arXiv:1205.3005)."}, "notes": ["The bands, and so the gap, were made self-consistent with spin–orbit coupling, with no atom moved.", "The crystal has an inversion, which with time reversal keeps every level twofold, so no band's spins are split.", "Coordinates of k are in the reciprocal axes of the conventional cell.", "The remaining notes are on the crystal's structure and ground state.", "The gap in r²SCAN is typically 20 to 30% too narrow, by our tests."], "values": {"r²SCAN_gap_without_the_coupling_eV": 4.53, "r²SCAN_gap_with_the_coupling_eV": 4.52, "valence_top_at": "zone-boundary point k = (0.5, 0.5, 0)", "conduction_bottom_at": "Γ", "valence_spin_splitting_meV": 0, "valence_spin_splitting_coefficient_α_eV_Å": 0, "conduction_spin_splitting_meV": 0, "conduction_spin_splitting_coefficient_α_eV_Å": 0}, "structure": {"cell": {"a": 5.376, "b": 7.077, "c": 7.972, "alpha": 85.61, "beta": 89.51, "gamma": 85.04}, "sites": [["Ba", "1a", 0, 0, 0], ["Sc", "1b", 0, 0, 0.5], ["Sc", "1e", 0.5, 0.5, 0], ["Se", "2i", 0.0061, 0.548, 0.7353], ["Se", "2i", 0.4771, 0.1991, 0.6866], ["O", "2i", 0.0241, 0.7116, 0.5719], ["O", "2i", 0.1602, 0.6424, 0.8937], ["O", "2i", 0.2459, 0.9364, 0.2999], ["O", "2i", 0.2745, 0.0301, 0.6781], ["O", "2i", 0.2974, 0.4142, 0.2093], ["O", "2i", 0.4374, 0.2412, 0.8946]], "relaxed_in": "r²SCAN", "starting_structure": "a calculated one from the Open Quantum Materials Database"}, "ground_state": {"method": "r²SCAN", "program": "dft", "energy_above_hull_meV_per_atom": 0, "magnetic_order": "none"}, "notes_on_the_results": {"notes": ["Without the coupling, neither edge is a threefold level that lies clear of the other bands, so no split-off energy is given."]}, "run_times": {"this_property": ["r²SCAN+SOC single point with band energies (19 atoms, 36 k-points, with a search for the band edges): 5.2 min on 16 vCPUs (AMD EPYC)."]}}